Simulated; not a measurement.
{"formula": "VPt4Zn3", "space_group": "P4/mmm", "property": "relaxed structure and formation energy", "method": {"name": "r²SCAN", "program": "our DFT code", "known_error": "On magnetic metals in our tests, it missed measured formation enthalpies by 0.08 eV per atom and volumes by 2% on average. Its competing phases and elements may have used any of our builds. Put on one zero, their energies agreed within 0.13 meV per atom in nine of ten, but about one magnetic run in fifty ended in another state."}, "notes": ["A learned potential took the relaxation's first steps, and DFT finished it. No distortion of lower symmetry was looked for, except any that an order of spins or orbitals brings, so the crystal may be unstable against one.", "The values with spin–orbit coupling rest on a further run, with no atom moved and the spins started along c. All the others leave it out. In our tests on six compounds, our DFT code and VASP differed by 0.01 eV per atom on average in the coupling's effect on the formation energy.", "The hull is built from a list of measured and predicted phases of these elements, in the same method. Most of those were relaxed by a learned potential and then loosely by DFT, which in a few left the potential's cell as it was.", "In our tests the cohesive energies of 22 transition metals missed by 0.4 eV per atom on average, and a compound carries its elements' errors in proportion.", "The states at the Fermi level are averaged over about 0.1 eV.", "A label such as Pt1 counts that element's sites, in the structure's order.", "The formation energy is relative to bcc V, fcc Pt and hcp Zn.", "Our list of phases has no other structure of this formula, so none was compared.", "r²SCAN can give a metal moments that are too large, or that the real one lacks, and can choose the wrong order."], "values": {"formation_energy_eV_per_atom": -0.635, "energy_above_hull_meV_per_atom": 9, "cohesive_energy_eV_per_atom": 4.61, "band_gap_eV": 0.0, "states_at_fermi_level_per_eV_per_atom": 0.35, "unenhanced_sommerfeld_coefficient_mJ_per_K2_per_mol_of_atoms": 0.83, "density_g_per_cm3": 14.97, "volume_Å3_per_atom": 14.25, "magnetic_order": "antiferromagnetic", "kind_of_order_is_decided_in_this_method": true, "net_moment_μB_per_formula_unit": 0.0, "formation_energy_with_spin_orbit_eV_per_atom": -0.609, "band_gap_with_spin_orbit_eV": 0.0, "states_at_fermi_level_with_spin_orbit_per_eV_per_atom": 0.36, "dimensions_of_bonding": 3, "is_polar": false, "nearest_neighbours_Å": {"Pt–Zn": 2.65, "V–Pt": 2.7}, "neighbours": {"V": "8 Pt at 2.70 Å and 4 V at 2.82 Å [cuboctahedron]", "Pt1": "4 Zn at 2.70 Å, 4 V at 2.70 Å and 4 Pt at 2.82 Å [cuboctahedron]", "Pt2": "8 Zn (4 at 2.65 and 4 at 2.67 Å) and 4 Pt at 2.82 Å [cuboctahedron]", "Zn1": "8 Pt at 2.67 Å and 4 Zn at 2.82 Å [cuboctahedron]", "Zn2": "8 Pt (4 at 2.65 and 4 at 2.70 Å) and 4 Zn at 2.82 Å [cuboctahedron]"}, "shortest_distances_of_other_pairs_Å": {"V–Zn": 3.64}, "lowest_mixture_of_other_formulas": [{"formula": "PtZn", "space_group": "P4/mmm", "share_of_atoms": 0.75, "formation_energy_eV_per_atom": -0.632, "structure_is_from": "the Materials Project"}, {"formula": "VPt", "space_group": "Pmma", "share_of_atoms": 0.25, "formation_energy_eV_per_atom": -0.678, "structure_is_from": "the Materials Project"}], "energy_above_that_mixture_meV_per_atom": 9}, "structure": {"cell": {"a": 2.822, "c": 14.316}, "sites": [["V", "1a", 0, 0, 0], ["Pt", "2h", 0.5, 0.5, 0.1275], ["Pt", "2h", 0.5, 0.5, 0.3764], ["Zn", "1b", 0, 0, 0.5], ["Zn", "2g", 0, 0, 0.2542]], "relaxed_in": "r²SCAN", "before_relaxation": {"source": "a calculated one from the Alexandria database", "space_group": "P4/mmm", "cell": {"a": 2.824, "c": 14.609}, "sites": [["V", "1a", 0, 0, 0], ["Pt", "2h", 0.5, 0.5, 0.1233], ["Pt", "2h", 0.5, 0.5, 0.3759], ["Zn", "1b", 0, 0, 0.5], ["Zn", "2g", 0, 0, 0.2525]]}}, "run_times": {"relaxation_and_ground_state": ["The learned potential PET-OMat, first guess at the structure, which DFT may not use (8 atoms): 8 s on 4 vCPUs (AMD EPYC).", "Our DFT code, r²SCAN single point, 10 runs: from 4 s (8 atoms, 324 k-points, light settings) to 27 s (16 atoms, 200 k-points, spin-polarised, light settings) on 4 vCPUs (AMD EPYC), summing to 2.8 min.", "Our DFT code, r²SCAN single point, 8 runs (spin-polarised): from 13 s (16 atoms, 200 k-points, light settings) to 1.7 min (32 atoms, 324 k-points) on 16 vCPUs (AMD EPYC), summing to 5.4 min.", "Our DFT code, r²SCAN relaxation, 6 runs (spin-polarised): from 13 s (8 atoms, 507 k-points, 5 steps) to 74 s (32 atoms, 98 k-points, 5 steps) on 16 vCPUs (AMD EPYC), summing to 3.4 min.", "Our DFT code, r²SCAN single point with band energies (16 atoms, 648 k-points, bands at 210 k-points, spin-polarised): 81 s on 16 vCPUs (AMD EPYC).", "Our DFT code, r²SCAN single point with density of states (16 atoms, 90 k-points, 720-point k-mesh for the density of states, spin-polarised): 35 s on 16 vCPUs (AMD EPYC).", "Our DFT code, r²SCAN+SOC single point with density of states (16 atoms, 90 k-points, 720-point k-mesh for the density of states): 97 s on 16 vCPUs (AMD EPYC).", "Together these used 3.5 vCPU-hours."]}}